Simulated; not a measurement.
{"formula": "Pt8Cu2Sn", "space_group": "C2/m", "property": "relaxed structure and formation energy", "method": {"name": "r²SCAN", "program": "our DFT code", "known_error": "On alloys and other crystals with few anions or none in our tests, it missed measured formation enthalpies by 0.05 eV per atom and volumes by 1.5% on average. Its competing phases and elements may have used any of our builds. Put on one zero, their energies agreed within 0.13 meV per atom in nine of ten, but about one magnetic run in fifty ended in another state."}, "notes": ["A learned potential took the relaxation's first steps, and DFT finished it. No distortion of lower symmetry was looked for, except any that an order of spins or orbitals brings, so the crystal may be unstable against one.", "The values with spin–orbit coupling rest on a further run, with no atom moved. All the others leave it out. In our tests on six compounds, our DFT code and VASP differed by 0.01 eV per atom on average in the coupling's effect on the formation energy.", "The hull is built from a list of measured and predicted phases of these elements, in the same method. Most of those were relaxed by a learned potential and then loosely by DFT, which in a few left the potential's cell as it was.", "In our tests the cohesive energies of 22 transition metals missed by 0.4 eV per atom on average, and a compound carries its elements' errors in proportion.", "The states at the Fermi level are averaged over about 0.1 eV.", "A label such as Pt1 counts that element's sites, in the structure's order.", "The formation energy is relative to fcc Pt, fcc Cu and grey Sn.", "Our list of phases has no other structure of this formula, so none was compared.", "r²SCAN puts grey tin, the reference for Sn, about 0.1 eV per atom too far below white tin, the metal (against the real difference in Mehl et al., arXiv:2010.07168). So a metal's formation energy can be about 0.1 eV too high for each Sn atom, as our fit to measured intermetallics also finds, with a wide scatter. That changes its energy above the hull only where elemental Sn is a competing phase."], "structure": {"cell": {"a": 14.046, "b": 3.962, "c": 6.183, "beta": 105.55}, "sites": [["Pt", "4i", 0.0966, 0, 0.4557], ["Pt", "4i", 0.183, 0, 0.917], ["Pt", "4i", 0.357, 0, 0.8014], ["Pt", "4i", 0.4503, 0, 0.2769], ["Cu", "4i", 0.2729, 0, 0.3637], ["Sn", "2a", 0, 0, 0]], "relaxed_in": "r²SCAN", "before_relaxation": {"source": "a calculated one from the Alexandria database", "space_group": "C2/m", "cell": {"a": 14.186, "b": 4.006, "c": 6.237, "beta": 105.61}, "sites": [["Pt", "4i", 0.0964, 0, 0.4566], ["Pt", "4i", 0.1833, 0, 0.9163], ["Pt", "4i", 0.3574, 0, 0.8021], ["Pt", "4i", 0.4508, 0, 0.2766], ["Cu", "4i", 0.2728, 0, 0.3633], ["Sn", "2a", 0, 0, 0]]}}, "values": {"formation_energy_eV_per_atom": -0.181, "energy_above_hull_meV_per_atom": 56, "cohesive_energy_eV_per_atom": 5.32, "band_gap_eV": 0.0, "states_at_fermi_level_per_eV_per_atom": 0.75, "unenhanced_sommerfeld_coefficient_mJ_per_K2_per_mol_of_atoms": 1.77, "density_g_per_cm3": 18.1, "volume_Å3_per_atom": 15.07, "magnetic_order": "none", "formation_energy_with_spin_orbit_eV_per_atom": -0.161, "band_gap_with_spin_orbit_eV": 0.0, "states_at_fermi_level_with_spin_orbit_per_eV_per_atom": 0.71, "dimensions_of_bonding": 3, "is_polar": false, "nearest_neighbours_Å": {"Pt–Cu": 2.65, "Pt–Sn": 2.75}, "neighbours": {"Pt1": "3 Cu (1 at 2.68 and 2 at 2.73 Å), 8 Pt at 2.73 to 2.91 Å and 1 Sn at 2.78 Å [cuboctahedron]", "Pt2": "3 Cu (1 at 2.71 and 2 at 2.81 Å), 8 Pt at 2.72 to 2.79 Å and 1 Sn at 2.75 Å [cuboctahedron]", "Pt3": "3 Cu (1 at 2.65 and 2 at 2.70 Å), 7 Pt at 2.72 to 2.88 Å and 2 Sn at 2.85 Å [cuboctahedron]", "Pt4": "1 Cu at 2.69 Å, 9 Pt at 2.74 to 2.88 Å and 2 Sn at 2.83 Å [cuboctahedron]", "Cu": "10 Pt at 2.65 to 2.81 Å and 2 Cu at 2.79 Å [cuboctahedron]", "Sn": "12 Pt at 2.75 to 2.85 Å [cuboctahedron]"}, "shortest_distances_of_other_pairs_Å": {"Cu–Sn": 3.89, "Sn–Sn": 3.96}, "lowest_mixture_of_other_formulas": [{"formula": "Pt3Cu", "space_group": "Cmmm", "share_of_atoms": 0.545, "formation_energy_eV_per_atom": -0.141, "structure_is_from": "Alexandria"}, {"formula": "Pt3Sn", "space_group": "Pm-3m", "share_of_atoms": 0.364, "formation_energy_eV_per_atom": -0.393, "structure_is_from": "the Materials Project"}, {"formula": "PtCu", "space_group": "R-3m", "share_of_atoms": 0.091, "formation_energy_eV_per_atom": -0.184, "structure_is_from": "the Materials Project"}], "energy_above_that_mixture_meV_per_atom": 56}, "notes_on_the_results": {"notes": ["No lower state came from starting with parallel or opposed spins."]}, "run_times": {"relaxation_and_ground_state": ["The learned potential PET-MAD, first guess at the structure, which DFT may not use (11 atoms): 13 s on 4 vCPUs (AMD EPYC).", "Our DFT code, r²SCAN single point, 2 runs (11 atoms): 19 s (200 k-points, light settings) and 42 s (72 k-points, spin-polarised) on 4 vCPUs (Intel Xeon).", "Our DFT code, r²SCAN single point, 13 runs (11 atoms): from 11 s to 23 s (both of those: 200 k-points, spin-polarised, light settings) on 16 vCPUs (Intel Xeon), summing to 3.4 min.", "Our DFT code, r²SCAN relaxation, 2 runs (11 atoms): 28 s (240 k-points, 6 steps) and 43 s (600 k-points, 4 steps) on 16 vCPUs (Intel Xeon).", "Our DFT code, r²SCAN single point with band energies (11 atoms, 315 k-points, bands at 383 k-points): 24 s on 16 vCPUs (Intel Xeon).", "Our DFT code, r²SCAN single point with density of states (11 atoms, 135 k-points, 1,080-point k-mesh for the density of states): 18 s on 16 vCPUs (Intel Xeon).", "Our DFT code, r²SCAN+SOC single point with density of states (11 atoms, 135 k-points, 1,080-point k-mesh for the density of states): 68 s on 16 vCPUs (Intel Xeon).", "Together these used 1.8 vCPU-hours."]}}